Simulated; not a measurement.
{"formula": "RbMgH3", "space_group": "R-3m", "property": "band gap", "method": {"name": "HSE06, without phonons or spin–orbit coupling, but for the values that name the coupling", "program": "dft", "known_error": "In our tests on 150 semiconductors to which it gave 1 to 4 eV, HSE06 missed the measured gap by 0.3 eV on average, and was up to about 1 eV too narrow in ionic ones."}, "notes": ["HSE06's band edges were sought on its k-mesh, at points where the ground state's bands lie at or near their edges, and where its own levels pointed to a narrower gap. So a place that symmetry doesn't fix is usually taken from those bands, and is only rough.", "Coordinates of k are in the reciprocal axes of the conventional cell."], "caution": "The crystal's structure or ground state is in some doubt; see the notes after the results.", "values": {"band_gap_eV": 3.83, "gap_type": "indirect", "valence_top_at": "zone-boundary point k = (0.5, 0, 0.5)", "conduction_bottom_at": "zone-boundary point k = (0, 0, 1.5)", "least_direct_gap_eV": 4.47, "least_direct_gap_at": "near k = (0.02, 0, 1.18)", "band_gap_with_spin_orbit_eV": 3.83}, "structure": {"cell": {"a": 5.975, "c": 22.001}, "sites": [["Rb", "3a", 0, 0, 0], ["Rb", "6c", 0, 0, 0.2143], ["Mg", "3b", 0, 0, 0.5], ["Mg", "6c", 0, 0, 0.3788], ["H", "9e", 0.5, 0, 0], ["H", "18h", 0.1428, 0.8572, 0.5589]], "relaxed_in": "r²SCAN", "starting_structure": "a calculated one from the Alexandria database"}, "ground_state": {"method": "r²SCAN", "program": "dft", "energy_above_hull_meV_per_atom": 6, "band_gap_eV": 3.43, "magnetic_order": "none"}, "notes_on_the_results": {"notes": ["Spin–orbit coupling doesn't change the gap in r²SCAN on this structure, and so is taken not to change HSE06's.", "The remaining notes are on the crystal's structure and ground state.", "The crystal lies 6 meV per atom above another structure of this formula, one from the Materials Project in space group P6_3/mmc."]}, "run_times": {"this_property": ["HSE06 single point with band energies (15 atoms, 25 k-points, bands at 4 k-points): 13 s on 16 vCPUs (Intel Xeon).", "r²SCAN+SOC single point with band energies (15 atoms, 49 k-points, with a search for the band edges over many further k-points): 5 s on 16 vCPUs (Intel Xeon).", "Together these used 4.8 vCPU-minutes.", "Of these, the runs added for a study of the band edges with spin–orbit coupling (methods run: r²SCAN+SOC) used 80 vCPU-seconds.", "A calculation may also rest on runs that weren't added for it."]}}